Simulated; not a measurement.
{"series": "decomposition of an adsorbed fragment, as the face changes (reaction: BH₂* → BH* + H*; crystal: 4H-SiC; cover of the other sites: H; other atom's group: nothing)", "what_changes": "the face", "about": "These values are gathered from the members' own records, and the series may have further members that aren't given here. A pair of members is compared in the methods that have both. The methods disagree on it if two put it in opposite orders, each by more than any stated margin, and it's otherwise too close to tell if one is within that margin. Signs are counted likewise. A percentage is null where the mean size is within the margin. Agreement between methods doesn't show that they're right.", "quantities": [{"quantity": "the barrier from the lowest earlier minimum on the surface to the saddle, in eV", "methods_and_checks": ["Plane-wave PAW DFT on slabs in the DFT code, with no zero-point terms. A learned potential proposed the structures, r²SCAN+rVV10 converged them, and any other method is a single point on those. This sort of step missed our check against measurements. Against a barrier that we estimated from the measured lifetime of SiH₃ on Si(001) and an assumed prefactor, with zero-point terms added and the lowest of our mechanisms, r²SCAN+rVV10 was 0.34 eV too low (36% of its size). On the same structures the error was 0.34 eV (37%) in HSE06-D3(BJ), 0.53 eV (56%) in rev-vdW-DF2, 0.40 eV (43%) in RPBE. RPBE has no dispersion term, so can put a state that dispersion binds, as it does a large adsorbed molecule, far too high. The methods' agreement is therefore also counted without it. A value “on a cluster” is a hybrid's on the slab, corrected to the named method on a cluster that is cut from it, and so isn't independent of that hybrid's."], "members": [{"member": "(000-1) with bilayer steps, at two neighbouring atoms of a step's edge (Si–BH₂ and bare Si)", "note": "Its own record lists a doubt.", "r²SCAN+rVV10": 0.66, "CCSD(T) on a cluster": 0.68, "HSE06-D3(BJ)": 0.61, "rev-vdW-DF2": 0.74, "RPBE": 0.76, "ωB97M-V": 0.65}, {"member": "(000-1), at two neighbouring top atoms (C–BH₂ and bare C)", "r²SCAN+rVV10": 1.12, "CCSD(T) on a cluster": 1.26, "HSE06-D3(BJ)": 1.11, "rev-vdW-DF2": 1.01, "RPBE": 1.04, "ωB97M-V": 1.28}, {"member": "(0001) with bilayer steps, at two neighbouring atoms of a step's edge (C–BH₂ and bare C)", "note": "Its own record lists a doubt.", "r²SCAN+rVV10": 0.89, "CCSD(T) on a cluster": 1.13, "HSE06-D3(BJ)": 0.87, "rev-vdW-DF2": 0.75, "RPBE": 0.75, "ωB97M-V": 1.17}, {"member": "(0001), at two neighbouring top atoms (Si–BH₂ and bare Si)", "r²SCAN+rVV10": 0.61, "CCSD(T) on a cluster": 0.71, "HSE06-D3(BJ)": 0.57, "rev-vdW-DF2": 0.66, "RPBE": 0.68, "ωB97M-V": 0.66}, {"member": "(11-20), at two bonded surface atoms (Si–BH₂ and bare C)", "note": "Its own record says why its value may be off, so it's left out here."}], "agreement": {"margin": 0.03, "all methods but CCSD(T) on a cluster and RPBE": {"on_each_member's_sign": {"agree": 4, "disagree": 0}, "on_each_pair's_order": {"agree": 4, "disagree": 0, "too_close_to_tell": 2}}, "all methods": {"on_each_member's_sign": {"agree": 4, "disagree": 0}, "on_each_pair's_order": {"agree": 4, "disagree": 0, "too_close_to_tell": 2}}, "HSE06-D3(BJ) against r²SCAN+rVV10": {"on_each_member's_sign": {"agree": 4, "disagree": 0}, "on_each_pair's_order": {"agree": 6, "disagree": 0}, "mean_difference": -0.03, "mean_absolute_difference_as_percent_of_the_mean_size": 3.7, "mean_absolute_difference_in_changes_between_members_as_percent_of_their_mean_size": 8.0}, "rev-vdW-DF2 against r²SCAN+rVV10": {"on_each_member's_sign": {"agree": 4, "disagree": 0}, "on_each_pair's_order": {"agree": 5, "disagree": 0, "too_close_to_tell": 1}, "mean_difference": -0.03, "mean_absolute_difference_as_percent_of_the_mean_size": 11.6, "mean_absolute_difference_in_changes_between_members_as_percent_of_their_mean_size": 46.6}, "ωB97M-V against r²SCAN+rVV10": {"on_each_member's_sign": {"agree": 4, "disagree": 0}, "on_each_pair's_order": {"agree": 5, "disagree": 0, "too_close_to_tell": 1}, "mean_difference": 0.12, "mean_absolute_difference_as_percent_of_the_mean_size": 15.2, "mean_absolute_difference_in_changes_between_members_as_percent_of_their_mean_size": 55.7}, "CCSD(T) on a cluster against r²SCAN+rVV10": {"on_each_member's_sign": {"agree": 4, "disagree": 0}, "on_each_pair's_order": {"agree": 5, "disagree": 0, "too_close_to_tell": 1}, "mean_difference": 0.125, "mean_absolute_difference_as_percent_of_the_mean_size": 15.2, "mean_absolute_difference_in_changes_between_members_as_percent_of_their_mean_size": 39.8}, "RPBE against r²SCAN+rVV10": {"on_each_member's_sign": {"agree": 4, "disagree": 0}, "on_each_pair's_order": {"agree": 5, "disagree": 0, "too_close_to_tell": 1}, "mean_difference": -0.0125, "mean_absolute_difference_as_percent_of_the_mean_size": 11.9, "mean_absolute_difference_in_changes_between_members_as_percent_of_their_mean_size": 49.4}}}, {"quantity": "the largest rise on the whole way from the reactants to the products, any desorption included, in eV", "methods_and_checks": ["Plane-wave PAW DFT on slabs in the DFT code, with no zero-point terms. A learned potential proposed the structures, r²SCAN+rVV10 converged them, and any other method is a single point on those. This sort of step missed our check against measurements. Against a barrier that we estimated from the measured lifetime of SiH₃ on Si(001) and an assumed prefactor, with zero-point terms added and the lowest of our mechanisms, r²SCAN+rVV10 was 0.34 eV too low (36% of its size). On the same structures the error was 0.34 eV (37%) in HSE06-D3(BJ), 0.53 eV (56%) in rev-vdW-DF2, 0.40 eV (43%) in RPBE. RPBE has no dispersion term, so can put a state that dispersion binds, as it does a large adsorbed molecule, far too high. The methods' agreement is therefore also counted without it. A value “on a cluster” is a hybrid's on the slab, corrected to the named method on a cluster that is cut from it, and so isn't independent of that hybrid's."], "members": [{"member": "(000-1) with bilayer steps, at two neighbouring atoms of a step's edge (Si–BH₂ and bare Si)", "note": "Its own record lists a doubt.", "r²SCAN+rVV10": 0.66, "CCSD(T) on a cluster": 0.68, "HSE06-D3(BJ)": 0.61, "rev-vdW-DF2": 0.74, "RPBE": 0.76, "ωB97M-V": 0.65}, {"member": "(000-1), at two neighbouring top atoms (C–BH₂ and bare C)", "r²SCAN+rVV10": 1.12, "CCSD(T) on a cluster": 1.26, "HSE06-D3(BJ)": 1.11, "rev-vdW-DF2": 1.01, "RPBE": 1.04, "ωB97M-V": 1.28}, {"member": "(0001) with bilayer steps, at two neighbouring atoms of a step's edge (C–BH₂ and bare C)", "note": "Its own record lists a doubt.", "r²SCAN+rVV10": 0.89, "CCSD(T) on a cluster": 1.13, "HSE06-D3(BJ)": 0.87, "rev-vdW-DF2": 0.75, "RPBE": 0.75, "ωB97M-V": 1.17}, {"member": "(0001), at two neighbouring top atoms (Si–BH₂ and bare Si)", "r²SCAN+rVV10": 0.61, "CCSD(T) on a cluster": 0.71, "HSE06-D3(BJ)": 0.57, "rev-vdW-DF2": 0.66, "RPBE": 0.68, "ωB97M-V": 0.66}, {"member": "(11-20), at two bonded surface atoms (Si–BH₂ and bare C)", "note": "Its own record says why its value may be off, so it's left out here."}], "agreement": {"margin": 0.03, "all methods but CCSD(T) on a cluster and RPBE": {"on_each_member's_sign": {"agree": 4, "disagree": 0}, "on_each_pair's_order": {"agree": 4, "disagree": 0, "too_close_to_tell": 2}}, "all methods": {"on_each_member's_sign": {"agree": 4, "disagree": 0}, "on_each_pair's_order": {"agree": 4, "disagree": 0, "too_close_to_tell": 2}}, "HSE06-D3(BJ) against r²SCAN+rVV10": {"on_each_member's_sign": {"agree": 4, "disagree": 0}, "on_each_pair's_order": {"agree": 6, "disagree": 0}, "mean_difference": -0.03, "mean_absolute_difference_as_percent_of_the_mean_size": 3.7, "mean_absolute_difference_in_changes_between_members_as_percent_of_their_mean_size": 8.0}, "rev-vdW-DF2 against r²SCAN+rVV10": {"on_each_member's_sign": {"agree": 4, "disagree": 0}, "on_each_pair's_order": {"agree": 5, "disagree": 0, "too_close_to_tell": 1}, "mean_difference": -0.03, "mean_absolute_difference_as_percent_of_the_mean_size": 11.6, "mean_absolute_difference_in_changes_between_members_as_percent_of_their_mean_size": 46.6}, "ωB97M-V against r²SCAN+rVV10": {"on_each_member's_sign": {"agree": 4, "disagree": 0}, "on_each_pair's_order": {"agree": 5, "disagree": 0, "too_close_to_tell": 1}, "mean_difference": 0.12, "mean_absolute_difference_as_percent_of_the_mean_size": 15.2, "mean_absolute_difference_in_changes_between_members_as_percent_of_their_mean_size": 55.7}, "CCSD(T) on a cluster against r²SCAN+rVV10": {"on_each_member's_sign": {"agree": 4, "disagree": 0}, "on_each_pair's_order": {"agree": 5, "disagree": 0, "too_close_to_tell": 1}, "mean_difference": 0.125, "mean_absolute_difference_as_percent_of_the_mean_size": 15.2, "mean_absolute_difference_in_changes_between_members_as_percent_of_their_mean_size": 39.8}, "RPBE against r²SCAN+rVV10": {"on_each_member's_sign": {"agree": 4, "disagree": 0}, "on_each_pair's_order": {"agree": 5, "disagree": 0, "too_close_to_tell": 1}, "mean_difference": -0.0125, "mean_absolute_difference_as_percent_of_the_mean_size": 11.9, "mean_absolute_difference_in_changes_between_members_as_percent_of_their_mean_size": 49.4}}}, {"quantity": "the reaction energy, in eV", "methods_and_checks": ["Plane-wave PAW DFT on slabs in the DFT code, with no zero-point terms. A learned potential proposed the structures, r²SCAN+rVV10 converged them, and any other method is a single point on those. This sort of step missed our check against measurements. Against a barrier that we estimated from the measured lifetime of SiH₃ on Si(001) and an assumed prefactor, with zero-point terms added and the lowest of our mechanisms, r²SCAN+rVV10 was 0.34 eV too low (36% of its size). On the same structures the error was 0.34 eV (37%) in HSE06-D3(BJ), 0.53 eV (56%) in rev-vdW-DF2, 0.40 eV (43%) in RPBE. RPBE has no dispersion term, so can put a state that dispersion binds, as it does a large adsorbed molecule, far too high. The methods' agreement is therefore also counted without it. A value “on a cluster” is a hybrid's on the slab, corrected to the named method on a cluster that is cut from it, and so isn't independent of that hybrid's."], "members": [{"member": "(000-1) with bilayer steps, at two neighbouring atoms of a step's edge (Si–BH₂ and bare Si)", "note": "Its own record lists a doubt.", "r²SCAN+rVV10": 0.47, "CCSD(T) on a cluster": 0.39, "HSE06-D3(BJ)": 0.43, "rev-vdW-DF2": 0.58, "RPBE": 0.62, "ωB97M-V": 0.39}, {"member": "(000-1), at two neighbouring top atoms (C–BH₂ and bare C)", "r²SCAN+rVV10": -0.03, "CCSD(T) on a cluster": -0.07, "HSE06-D3(BJ)": -0.07, "rev-vdW-DF2": -0.01, "RPBE": 0.02, "ωB97M-V": -0.02}, {"member": "(0001) with bilayer steps, at two neighbouring atoms of a step's edge (C–BH₂ and bare C)", "note": "Other bonds changed too, so its value isn't this step's."}, {"member": "(0001), at two neighbouring top atoms (Si–BH₂ and bare Si)", "r²SCAN+rVV10": 0.45, "CCSD(T) on a cluster": 0.41, "HSE06-D3(BJ)": 0.42, "rev-vdW-DF2": 0.53, "RPBE": 0.57, "ωB97M-V": 0.4}, {"member": "(11-20), at two bonded surface atoms (Si–BH₂ and bare C)", "note": "Its own record lists a doubt. ", "r²SCAN+rVV10": -0.03, "CCSD(T) on a cluster": -0.07, "HSE06-D3(BJ)": -0.1, "rev-vdW-DF2": -0.01, "RPBE": 0.05, "ωB97M-V": -0.03}], "agreement": {"margin": 0.03, "all methods but CCSD(T) on a cluster and RPBE": {"on_each_member's_sign": {"agree": 2, "disagree": 0, "too_close_to_tell": 2}, "on_each_pair's_order": {"agree": 4, "disagree": 0, "too_close_to_tell": 2}}, "all methods": {"on_each_member's_sign": {"agree": 2, "disagree": 1, "too_close_to_tell": 1}, "on_each_pair's_order": {"agree": 4, "disagree": 0, "too_close_to_tell": 2}}, "HSE06-D3(BJ) against r²SCAN+rVV10": {"on_each_member's_sign": {"agree": 2, "disagree": 0, "too_close_to_tell": 2}, "on_each_pair's_order": {"agree": 4, "disagree": 0, "too_close_to_tell": 2}, "mean_difference": -0.045, "mean_absolute_difference_as_percent_of_the_mean_size": 18.4, "mean_absolute_difference_in_changes_between_members_as_percent_of_their_mean_size": 6.1}, "rev-vdW-DF2 against r²SCAN+rVV10": {"on_each_member's_sign": {"agree": 2, "disagree": 0, "too_close_to_tell": 2}, "on_each_pair's_order": {"agree": 4, "disagree": 0, "too_close_to_tell": 2}, "mean_difference": 0.0575, "mean_absolute_difference_as_percent_of_the_mean_size": 23.5, "mean_absolute_difference_in_changes_between_members_as_percent_of_their_mean_size": 16.7}, "ωB97M-V against r²SCAN+rVV10": {"on_each_member's_sign": {"agree": 2, "disagree": 0, "too_close_to_tell": 2}, "on_each_pair's_order": {"agree": 4, "disagree": 0, "too_close_to_tell": 2}, "mean_difference": -0.03, "mean_absolute_difference_as_percent_of_the_mean_size": 14.3, "mean_absolute_difference_in_changes_between_members_as_percent_of_their_mean_size": 16.2}, "CCSD(T) on a cluster against r²SCAN+rVV10": {"on_each_member's_sign": {"agree": 2, "disagree": 0, "too_close_to_tell": 2}, "on_each_pair's_order": {"agree": 4, "disagree": 0, "too_close_to_tell": 2}, "mean_difference": -0.05, "mean_absolute_difference_as_percent_of_the_mean_size": 20.4, "mean_absolute_difference_in_changes_between_members_as_percent_of_their_mean_size": 6.1}, "RPBE against r²SCAN+rVV10": {"on_each_member's_sign": {"agree": 2, "disagree": 0, "too_close_to_tell": 2}, "on_each_pair's_order": {"agree": 4, "disagree": 0, "too_close_to_tell": 2}, "mean_difference": 0.1, "mean_absolute_difference_as_percent_of_the_mean_size": 40.8, "mean_absolute_difference_in_changes_between_members_as_percent_of_their_mean_size": 17.2}}}]}